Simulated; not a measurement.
{"formula": "V2CAs", "space_group": "P6_3/mmc", "property": "relaxed structure and ground state", "method": {"name": "RPBE", "program": "dft", "in_general": "The crystal is relaxed with density functional theory in a plane-wave PAW code, using RPBE, a GGA functional, with spin. DFT starts from a learned potential's guess (PET-MAD or PET-OMat) where that lies near the starting structure, and from the starting structure too where the guess goes far. A few collinear magnetic orders are tried wherever a moment survives, and the relaxation keeps the starting symmetry unless such an order lowers it. All this is at 0 K, for perfectly ordered crystals, without zero-point energy, spin–orbit coupling, a Hubbard U or long-range dispersion forces."}, "structure": {"cell": {"a": 3.126, "c": 11.479}, "sites": [["V", "4f", "1/3", "2/3", 0.5906], ["C", "2a", 0, 0, 0], ["As", "2c", "1/3", "2/3", 0.25]], "relaxed_in": "RPBE", "starting_structure": "a calculated one from the Materials Project", "before_relaxation": {"space_group": "P6_3/mmc", "cell": {"a": 3.114, "c": 11.252}, "sites": [["V", "4f", "1/3", "2/3", 0.5919], ["C", "2a", 0, 0, 0], ["As", "2c", "1/3", "2/3", 0.25]]}}, "values": {"volume_Å3_per_atom": 12.15, "density_g_per_cm3": 6.45, "formation_energy_eV_per_atom": -0.486, "band_gap_eV": 0.0, "magnetic_order": "none"}, "notes_on_the_results": {"notes": ["Relaxed V₂CAs: space group P6_3/mmc, 8 atoms in the primitive cell, 12.15 Å³ per atom, 6.45 g/cm³", "Neighbours: V has 3 C at 2.08 Å, 3 As at 2.57 Å and 9 V (3 at 2.75 and 6 at 3.13 Å) [VC₃As₃ octahedron, angles 75 to 97°]. C has 6 V at 2.08 Å. As has 6 V at 2.57 Å.", "Formation energy: −0.486 eV per atom, from bcc V (space group Im-3m), graphite (space group P6_3/mmc) and grey As (space group R-3m).", "Magnetism: no moments. No lower state came from starting with parallel or opposed spins.", "Band gap (RPBE): none, so it is a metal. The density of states at the Fermi level, averaged over about 0.1 eV, is 0.72 per eV per atom."]}, "run_times": {"this_calculation": ["RPBE single point, 12 runs: from 3 s (8 atoms, 363 k-points, light settings) to 25 s (16 atoms, 216 k-points, spin-polarised, light settings) on 4 vCPUs (AMD EPYC), summing to 93 s.", "RPBE relaxation (8 atoms, 576 k-points, 7 steps): 13 s on 4 vCPUs (AMD EPYC).", "RPBE single point with band energies (8 atoms, 676 k-points, bands at 204 k-points): 8 s on 4 vCPUs (AMD EPYC).", "Together these used 7.6 vCPU-minutes."]}}